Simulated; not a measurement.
{"series": "X–H + HCl → X–Cl + H₂ (X is the site's own atom), at the dangling bond that H102 leaves in a stack of HfO₂/SiO₂ on Si(001), and in stacks of the same bonding, by the channel's share of Ge", "what_changes": "the channel's share of Ge", "about": "These values are gathered from the members' own records, and the series may have further members that aren't given here. A pair of members is compared in the methods that have both. The methods disagree on it if two put it in opposite orders, each by more than any stated margin, and it's otherwise too close to tell if one is within that margin. Signs are counted likewise. A percentage is null where the mean size is within the margin. Agreement between methods doesn't show that they're right.", "quantities": [{"quantity": "the barrier from the start, in eV", "methods_and_checks": ["Plane-wave PAW DFT, with waves that fade out about a cutoff of 510 eV and end at 561, the one k-point (¼, ¼, ¼) and 0.01 eV of Gaussian smearing. A learned potential proposed each route, and r²SCAN and HSE06 each relaxed its ends and its elastic band, unless a member's note says otherwise. The other hybrids are single points on HSE06's path, and the other functionals on r²SCAN's. Each member has its own lowest route, so the partner atoms can differ, as well as what the series changes. A route has a start and an end. Each is this route's own local minimum, with the reactants or the products side by side, and their lowest form can lie well under it. A site alone was relaxed once from the clean stack's structure, with no search for lower forms. Against 10 measured activation energies of H₂'s reaction with dangling bonds and of the H's loss, with zero-point terms, HSE06 was 0.35 eV off on average (16% of their size). That missed our marks, but beat predicting no change between like cases. The others' mean misses were: HISS 0.36 eV (17%), r²SCAN 0.39 eV (18%). At the Si and Ge of a channel, its barriers counted from H₂ in the gas were on average 0.33 eV too low (21%), and its energies to free an H atom 0.48 eV too high (18%). Some of the measured barriers count from H₂ dissolved in the oxide, which could move that first error by 0.1 eV (6%) either way. Those are all in Si, SiGe, SiC or SiO₂, and no other material's, passivant's or step's energy was checked."], "members": [{"member": "0%: a dangling bond on Si, backed by two Si and one O, with Si", "note": "In r²SCAN another route's end, with the products placed otherwise, lies 0.25 eV under this one's, so the barrier from there is that much higher.", "HSE06": 2.59, "HISS": 2.68, "r²SCAN": 2.61, "r²SCAN+rVV10": 2.6, "RPBE": 2.79}, {"member": "25%: a dangling bond on Si, backed by one Ge, one O and one Si, with Si₀.₇₅Ge₀.₂₅", "note": "In r²SCAN the program warned that an end may lie above its minimum, which would make the barrier from it too low.", "HSE06": 2.61, "HISS": 2.71, "r²SCAN": 2.62, "r²SCAN+rVV10": 2.61, "RPBE": 2.82}], "agreement": {"margin": 0.05, "all methods": {"on_each_member's_sign": {"agree": 2, "disagree": 0}, "on_each_pair's_order": {"agree": 0, "disagree": 0, "too_close_to_tell": 1}}, "HISS against HSE06": {"on_each_member's_sign": {"agree": 2, "disagree": 0}, "on_each_pair's_order": {"agree": 0, "disagree": 0, "too_close_to_tell": 1}, "mean_difference": 0.095, "mean_absolute_difference_as_percent_of_the_mean_size": 3.7, "mean_absolute_difference_in_changes_between_members_as_percent_of_their_mean_size": null}, "r²SCAN against HSE06": {"on_each_member's_sign": {"agree": 2, "disagree": 0}, "on_each_pair's_order": {"agree": 0, "disagree": 0, "too_close_to_tell": 1}, "mean_difference": 0.015, "mean_absolute_difference_as_percent_of_the_mean_size": 0.6, "mean_absolute_difference_in_changes_between_members_as_percent_of_their_mean_size": null}, "r²SCAN+rVV10 against HSE06": {"on_each_member's_sign": {"agree": 2, "disagree": 0}, "on_each_pair's_order": {"agree": 0, "disagree": 0, "too_close_to_tell": 1}, "mean_difference": 0.005, "mean_absolute_difference_as_percent_of_the_mean_size": 0.2, "mean_absolute_difference_in_changes_between_members_as_percent_of_their_mean_size": null}, "RPBE against HSE06": {"on_each_member's_sign": {"agree": 2, "disagree": 0}, "on_each_pair's_order": {"agree": 0, "disagree": 0, "too_close_to_tell": 1}, "mean_difference": 0.205, "mean_absolute_difference_as_percent_of_the_mean_size": 7.9, "mean_absolute_difference_in_changes_between_members_as_percent_of_their_mean_size": null}}}, {"quantity": "the reverse barrier, in eV", "methods_and_checks": ["Plane-wave PAW DFT, with waves that fade out about a cutoff of 510 eV and end at 561, the one k-point (¼, ¼, ¼) and 0.01 eV of Gaussian smearing. A learned potential proposed each route, and r²SCAN and HSE06 each relaxed its ends and its elastic band, unless a member's note says otherwise. The other hybrids are single points on HSE06's path, and the other functionals on r²SCAN's. Each member has its own lowest route, so the partner atoms can differ, as well as what the series changes. A route has a start and an end. Each is this route's own local minimum, with the reactants or the products side by side, and their lowest form can lie well under it. A site alone was relaxed once from the clean stack's structure, with no search for lower forms. Against 10 measured activation energies of H₂'s reaction with dangling bonds and of the H's loss, with zero-point terms, HSE06 was 0.35 eV off on average (16% of their size). That missed our marks, but beat predicting no change between like cases. The others' mean misses were: HISS 0.36 eV (17%), r²SCAN 0.39 eV (18%). At the Si and Ge of a channel, its barriers counted from H₂ in the gas were on average 0.33 eV too low (21%), and its energies to free an H atom 0.48 eV too high (18%). Some of the measured barriers count from H₂ dissolved in the oxide, which could move that first error by 0.1 eV (6%) either way. Those are all in Si, SiGe, SiC or SiO₂, and no other material's, passivant's or step's energy was checked."], "members": [{"member": "0%: a dangling bond on Si, backed by two Si and one O, with Si", "note": "In r²SCAN another route's end, with the products placed otherwise, lies 0.25 eV under this one's, so the barrier from there is that much higher.", "HSE06": 1.81, "HISS": 1.94, "r²SCAN": 1.93, "r²SCAN+rVV10": 1.94, "RPBE": 1.77}, {"member": "25%: a dangling bond on Si, backed by one Ge, one O and one Si, with Si₀.₇₅Ge₀.₂₅", "note": "In r²SCAN the program warned that an end may lie above its minimum, which would make the barrier from it too low.", "HSE06": 2.05, "HISS": 2.17, "r²SCAN": 2.16, "r²SCAN+rVV10": 2.17, "RPBE": 2.11}], "agreement": {"margin": 0.05, "all methods": {"on_each_member's_sign": {"agree": 2, "disagree": 0}, "on_each_pair's_order": {"agree": 1, "disagree": 0}}, "HISS against HSE06": {"on_each_member's_sign": {"agree": 2, "disagree": 0}, "on_each_pair's_order": {"agree": 1, "disagree": 0}, "mean_difference": 0.125, "mean_absolute_difference_as_percent_of_the_mean_size": 6.5, "mean_absolute_difference_in_changes_between_members_as_percent_of_their_mean_size": 4.2}, "r²SCAN against HSE06": {"on_each_member's_sign": {"agree": 2, "disagree": 0}, "on_each_pair's_order": {"agree": 1, "disagree": 0}, "mean_difference": 0.115, "mean_absolute_difference_as_percent_of_the_mean_size": 6.0, "mean_absolute_difference_in_changes_between_members_as_percent_of_their_mean_size": 4.2}, "r²SCAN+rVV10 against HSE06": {"on_each_member's_sign": {"agree": 2, "disagree": 0}, "on_each_pair's_order": {"agree": 1, "disagree": 0}, "mean_difference": 0.125, "mean_absolute_difference_as_percent_of_the_mean_size": 6.5, "mean_absolute_difference_in_changes_between_members_as_percent_of_their_mean_size": 4.2}, "RPBE against HSE06": {"on_each_member's_sign": {"agree": 2, "disagree": 0}, "on_each_pair's_order": {"agree": 1, "disagree": 0}, "mean_difference": 0.01, "mean_absolute_difference_as_percent_of_the_mean_size": 2.6, "mean_absolute_difference_in_changes_between_members_as_percent_of_their_mean_size": 41.7}}}, {"quantity": "the reaction energy, in eV", "methods_and_checks": ["Plane-wave PAW DFT, with waves that fade out about a cutoff of 510 eV and end at 561, the one k-point (¼, ¼, ¼) and 0.01 eV of Gaussian smearing. A learned potential proposed each route, and r²SCAN and HSE06 each relaxed its ends and its elastic band, unless a member's note says otherwise. The other hybrids are single points on HSE06's path, and the other functionals on r²SCAN's. Each member has its own lowest route, so the partner atoms can differ, as well as what the series changes. A route has a start and an end. Each is this route's own local minimum, with the reactants or the products side by side, and their lowest form can lie well under it. A site alone was relaxed once from the clean stack's structure, with no search for lower forms. Against 10 measured activation energies of H₂'s reaction with dangling bonds and of the H's loss, with zero-point terms, HSE06 was 0.35 eV off on average (16% of their size). That missed our marks, but beat predicting no change between like cases. The others' mean misses were: HISS 0.36 eV (17%), r²SCAN 0.39 eV (18%). At the Si and Ge of a channel, its barriers counted from H₂ in the gas were on average 0.33 eV too low (21%), and its energies to free an H atom 0.48 eV too high (18%). Some of the measured barriers count from H₂ dissolved in the oxide, which could move that first error by 0.1 eV (6%) either way. Those are all in Si, SiGe, SiC or SiO₂, and no other material's, passivant's or step's energy was checked."], "members": [{"member": "0%: a dangling bond on Si, backed by two Si and one O, with Si", "note": "In r²SCAN another route's end, with the products placed otherwise, lies 0.25 eV under this one's, so the barrier from there is that much higher.", "HSE06": 0.78, "HISS": 0.74, "r²SCAN": 0.68, "r²SCAN+rVV10": 0.65, "RPBE": 1.02}, {"member": "25%: a dangling bond on Si, backed by one Ge, one O and one Si, with Si₀.₇₅Ge₀.₂₅", "note": "In r²SCAN the program warned that an end may lie above its minimum, which would make the barrier from it too low.", "HSE06": 0.56, "HISS": 0.54, "r²SCAN": 0.46, "r²SCAN+rVV10": 0.44, "RPBE": 0.71}], "agreement": {"margin": 0.05, "all methods": {"on_each_member's_sign": {"agree": 2, "disagree": 0}, "on_each_pair's_order": {"agree": 1, "disagree": 0}}, "HISS against HSE06": {"on_each_member's_sign": {"agree": 2, "disagree": 0}, "on_each_pair's_order": {"agree": 1, "disagree": 0}, "mean_difference": -0.03, "mean_absolute_difference_as_percent_of_the_mean_size": 4.5, "mean_absolute_difference_in_changes_between_members_as_percent_of_their_mean_size": 9.1}, "r²SCAN against HSE06": {"on_each_member's_sign": {"agree": 2, "disagree": 0}, "on_each_pair's_order": {"agree": 1, "disagree": 0}, "mean_difference": -0.1, "mean_absolute_difference_as_percent_of_the_mean_size": 14.9, "mean_absolute_difference_in_changes_between_members_as_percent_of_their_mean_size": 0.0}, "r²SCAN+rVV10 against HSE06": {"on_each_member's_sign": {"agree": 2, "disagree": 0}, "on_each_pair's_order": {"agree": 1, "disagree": 0}, "mean_difference": -0.125, "mean_absolute_difference_as_percent_of_the_mean_size": 18.7, "mean_absolute_difference_in_changes_between_members_as_percent_of_their_mean_size": 4.5}, "RPBE against HSE06": {"on_each_member's_sign": {"agree": 2, "disagree": 0}, "on_each_pair's_order": {"agree": 1, "disagree": 0}, "mean_difference": 0.195, "mean_absolute_difference_as_percent_of_the_mean_size": 29.1, "mean_absolute_difference_in_changes_between_members_as_percent_of_their_mean_size": 40.9}}}, {"quantity": "the top's height over the separated reactants, with the site neutral, any molecule in the gas and any carrier at the band edge of the material that each member names, in eV", "methods_and_checks": ["Plane-wave PAW DFT, with waves that fade out about a cutoff of 510 eV and end at 561, the one k-point (¼, ¼, ¼) and 0.01 eV of Gaussian smearing. A learned potential proposed each route, and r²SCAN and HSE06 each relaxed its ends and its elastic band, unless a member's note says otherwise. The other hybrids are single points on HSE06's path, and the other functionals on r²SCAN's. Each member has its own lowest route, so the partner atoms can differ, as well as what the series changes. A route has a start and an end. Each is this route's own local minimum, with the reactants or the products side by side, and their lowest form can lie well under it. A site alone was relaxed once from the clean stack's structure, with no search for lower forms. Against 10 measured activation energies of H₂'s reaction with dangling bonds and of the H's loss, with zero-point terms, HSE06 was 0.35 eV off on average (16% of their size). That missed our marks, but beat predicting no change between like cases. The others' mean misses were: HISS 0.36 eV (17%), r²SCAN 0.39 eV (18%). At the Si and Ge of a channel, its barriers counted from H₂ in the gas were on average 0.33 eV too low (21%), and its energies to free an H atom 0.48 eV too high (18%). Some of the measured barriers count from H₂ dissolved in the oxide, which could move that first error by 0.1 eV (6%) either way. Those are all in Si, SiGe, SiC or SiO₂, and no other material's, passivant's or step's energy was checked."], "members": [{"member": "0%: a dangling bond on Si, backed by two Si and one O, with Si", "note": "In r²SCAN another route's end, with the products placed otherwise, lies 0.25 eV under this one's, so the barrier from there is that much higher.", "HSE06": 2.1, "HISS": 2.12, "r²SCAN": 1.89, "r²SCAN+rVV10": 1.6, "RPBE": 2.7}, {"member": "25%: a dangling bond on Si, backed by one Ge, one O and one Si, with Si₀.₇₅Ge₀.₂₅", "note": "In r²SCAN the program warned that an end may lie above its minimum, which would make the barrier from it too low.", "HSE06": 2.12, "HISS": 2.15, "r²SCAN": 1.91, "r²SCAN+rVV10": 1.61, "RPBE": 2.73}], "agreement": {"margin": 0.05, "all methods": {"on_each_member's_sign": {"agree": 2, "disagree": 0}, "on_each_pair's_order": {"agree": 0, "disagree": 0, "too_close_to_tell": 1}}, "HISS against HSE06": {"on_each_member's_sign": {"agree": 2, "disagree": 0}, "on_each_pair's_order": {"agree": 0, "disagree": 0, "too_close_to_tell": 1}, "mean_difference": 0.025, "mean_absolute_difference_as_percent_of_the_mean_size": 1.2, "mean_absolute_difference_in_changes_between_members_as_percent_of_their_mean_size": null}, "r²SCAN against HSE06": {"on_each_member's_sign": {"agree": 2, "disagree": 0}, "on_each_pair's_order": {"agree": 0, "disagree": 0, "too_close_to_tell": 1}, "mean_difference": -0.21, "mean_absolute_difference_as_percent_of_the_mean_size": 10.0, "mean_absolute_difference_in_changes_between_members_as_percent_of_their_mean_size": null}, "r²SCAN+rVV10 against HSE06": {"on_each_member's_sign": {"agree": 2, "disagree": 0}, "on_each_pair's_order": {"agree": 0, "disagree": 0, "too_close_to_tell": 1}, "mean_difference": -0.505, "mean_absolute_difference_as_percent_of_the_mean_size": 23.9, "mean_absolute_difference_in_changes_between_members_as_percent_of_their_mean_size": null}, "RPBE against HSE06": {"on_each_member's_sign": {"agree": 2, "disagree": 0}, "on_each_pair's_order": {"agree": 0, "disagree": 0, "too_close_to_tell": 1}, "mean_difference": 0.605, "mean_absolute_difference_as_percent_of_the_mean_size": 28.7, "mean_absolute_difference_in_changes_between_members_as_percent_of_their_mean_size": null}}}, {"quantity": "the reaction energy between the separated reactants and products, in eV", "methods_and_checks": ["Plane-wave PAW DFT, with waves that fade out about a cutoff of 510 eV and end at 561, the one k-point (¼, ¼, ¼) and 0.01 eV of Gaussian smearing. A learned potential proposed each route, and r²SCAN and HSE06 each relaxed its ends and its elastic band, unless a member's note says otherwise. The other hybrids are single points on HSE06's path, and the other functionals on r²SCAN's. Each member has its own lowest route, so the partner atoms can differ, as well as what the series changes. A route has a start and an end. Each is this route's own local minimum, with the reactants or the products side by side, and their lowest form can lie well under it. A site alone was relaxed once from the clean stack's structure, with no search for lower forms. Against 10 measured activation energies of H₂'s reaction with dangling bonds and of the H's loss, with zero-point terms, HSE06 was 0.35 eV off on average (16% of their size). That missed our marks, but beat predicting no change between like cases. The others' mean misses were: HISS 0.36 eV (17%), r²SCAN 0.39 eV (18%). At the Si and Ge of a channel, its barriers counted from H₂ in the gas were on average 0.33 eV too low (21%), and its energies to free an H atom 0.48 eV too high (18%). Some of the measured barriers count from H₂ dissolved in the oxide, which could move that first error by 0.1 eV (6%) either way. Those are all in Si, SiGe, SiC or SiO₂, and no other material's, passivant's or step's energy was checked."], "members": [{"member": "0%: a dangling bond on Si, backed by two Si and one O, with Si", "note": "In r²SCAN another route's end, with the products placed otherwise, lies 0.25 eV under this one's, so the barrier from there is that much higher.", "HSE06": -0.27, "HISS": -0.31, "r²SCAN": -0.5, "r²SCAN+rVV10": -0.71, "RPBE": 0.02}, {"member": "25%: a dangling bond on Si, backed by one Ge, one O and one Si, with Si₀.₇₅Ge₀.₂₅", "note": "In r²SCAN the program warned that an end may lie above its minimum, which would make the barrier from it too low.", "HSE06": -0.24, "HISS": -0.28, "r²SCAN": -0.47, "r²SCAN+rVV10": -0.68, "RPBE": 0.07}], "agreement": {"margin": 0.05, "all methods": {"on_each_member's_sign": {"agree": 0, "disagree": 1, "too_close_to_tell": 1}, "on_each_pair's_order": {"agree": 0, "disagree": 0, "too_close_to_tell": 1}}, "HISS against HSE06": {"on_each_member's_sign": {"agree": 2, "disagree": 0}, "on_each_pair's_order": {"agree": 0, "disagree": 0, "too_close_to_tell": 1}, "mean_difference": -0.04, "mean_absolute_difference_as_percent_of_the_mean_size": 15.7, "mean_absolute_difference_in_changes_between_members_as_percent_of_their_mean_size": null}, "r²SCAN against HSE06": {"on_each_member's_sign": {"agree": 2, "disagree": 0}, "on_each_pair's_order": {"agree": 0, "disagree": 0, "too_close_to_tell": 1}, "mean_difference": -0.23, "mean_absolute_difference_as_percent_of_the_mean_size": 90.2, "mean_absolute_difference_in_changes_between_members_as_percent_of_their_mean_size": null}, "r²SCAN+rVV10 against HSE06": {"on_each_member's_sign": {"agree": 2, "disagree": 0}, "on_each_pair's_order": {"agree": 0, "disagree": 0, "too_close_to_tell": 1}, "mean_difference": -0.44, "mean_absolute_difference_as_percent_of_the_mean_size": 172.5, "mean_absolute_difference_in_changes_between_members_as_percent_of_their_mean_size": null}, "RPBE against HSE06": {"on_each_member's_sign": {"agree": 0, "disagree": 1, "too_close_to_tell": 1}, "on_each_pair's_order": {"agree": 0, "disagree": 0, "too_close_to_tell": 1}, "mean_difference": 0.3, "mean_absolute_difference_as_percent_of_the_mean_size": 117.6, "mean_absolute_difference_in_changes_between_members_as_percent_of_their_mean_size": null}}}]}